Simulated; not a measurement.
{"formula": "Mg2Ag3Al", "space_group": "Cmcm", "property": "plasma frequency and Fermi velocity", "method": {"name": "r²SCAN", "program": "The DFT code and BoltzTraP2 26.3.1", "known_error": "In our tests on 28 metals, its plasma frequencies missed the measured ones by 13% in the median and were mostly too high, most of all in the magnets Fe and FeSn, at 1.7 and 2.6 times the measured."}, "notes": ["BoltzTraP2 interpolated the bands from 1144 irreducible k-points. The sums over the Fermi surface are at 300 K, without spin–orbit coupling. The plasma frequency is Drude's, unscreened. All electrons are taken to have one mean free path λ, which isn't calculated. Correlations that make electrons heavier are left out."], "caution": "The crystal's structure or ground state is in some doubt; see the notes after the results.", "structure": {"cell": {"a": 9.073, "b": 5.195, "c": 8.987}, "sites": [["Mg", "8g", 0.1675, 0.1635, 0.25], ["Ag", "4a", 0, 0, 0], ["Ag", "8e", 0.3388, 0, 0], ["Al", "4c", 0, 0.6652, 0.25]], "relaxed_in": "r²SCAN", "starting_structure": "a calculated one from the Alexandria database"}, "values": {"plasma_frequency_eV": 7.05, "rms_fermi_velocity_1e5_m_per_s": 11.3, "resistivity_times_mean_free_path_1e-16_ohm_m2": 11.6, "lowest_plasma_frequency_eV": 6.68, "highest_plasma_frequency_eV": 7.72, "resistivity_times_mean_free_path_along_best_axis_1e-16_ohm_m2": 10.5, "resistivity_times_mean_free_path_along_worst_axis_1e-16_ohm_m2": 12.4}, "ground_state": {"method": "r²SCAN", "program": "dft", "energy_above_hull_meV_per_atom": 76, "magnetic_order": "none"}, "notes_on_the_results": {"notes": ["The plasma frequency is 7.72 eV along c, 6.72 along b and 6.68 along a, with a root mean square of 7.05. On their own k-mesh, these sums have 0.26 states per eV and atom at the Fermi level.", "The resistivity times λ is 10.5 × 10⁻¹⁶ Ω m² along c, 12.0 along b and 12.4 along a, with a harmonic mean of 11.6.", "The remaining notes are on the crystal's structure and ground state.", "Another structure of this formula, one from Alexandria in space group Cmmm, lies 64 meV per atom below the crystal."]}, "run_times": {"this_property": ["r²SCAN single point with band energies, 8 runs (12 atoms, 256 k-points): from 11 s (bands at 78 k-points) to 55 s (bands at 572 k-points) on 16 vCPUs, summing to 3.8 min.", "BoltzTraP2, band interpolation and Boltzmann transport, 4 runs (12 atoms): from 15 s (8 bands, 78 irreducible k-points) to 21 s (8 bands, 1,144 irreducible k-points) on 4 vCPUs (AMD EPYC), summing to 71 s.", "Together these used 66 vCPU-minutes."]}}